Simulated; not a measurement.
{"material": "Pnma TiB(001) on Fm-3m Pd(100)", "family": "joints between two conductors", "design": {"substrate": "Pd", "film": "TiB", "fit": 1}, "method": "One abrupt interface between two stoichiometric slabs in vacuum, at 0 K, with the film strained to the substrate. Indices are on the axes of each space group's standard setting. Each crystal was relaxed beforehand in r²SCAN+rVV10 in VASP. The learned potential PET-MAD ranked its faces and endings, and with D3 chose the arrangement, and but for magnetic metals and some other magnets set the film's thinning and inner displacements and each slab's far face, which DFT holds as they are. r²SCAN+rVV10 in our DFT code (PAW, 480 eV, dipole correction) relaxed up to 6 Å on each side of the interface, and the same atoms of each slab alone, for up to three pairs of endings. The values are those of the pair with the highest work of separation less the cost of its two cuts, which is the potential's less what the bare slabs gain in DFT.", "check_against_measurements": {"summary": "The works were compared with published values for 30 pairs. The 6 pairs of solid elements, whose values rest on estimated surface energies, were 0.27 J/m² off (root mean square), but the 24 of a metal on a carbide, nitride or boride, mostly measured as liquid drops and then raised by 28% (the median by which the solid metals' calculated surface energies exceed their liquids' measured surface tensions), were 1.3 J/m² too high on average, and their differences hardly beat predicting none (1.15 against 1.26 J/m²). The work functions of 41 faces, nearly all of elements, were 0.31 eV off, and 0.11 eV too low on average. Works between other compounds, and the distance, are unchecked. About a fifth of the library was added after this comparison: most of its magnets, ordered alloys and semimetals, every crystal of over 24 atoms, and those with Pr, Nd or a noble gas.", "properties": {"work of separation": {"bar": "missed, with an error in a change of 1.18 J/m², against a bar of 0.45 and 1.44 for predicting no change", "least_change_taken_as_resolved": "1.45 J/m²"}, "contact potential": {"bar": "missed, with an error in a change of 0.41 eV, against a bar of 0.30 and 0.82 for predicting no change", "least_change_taken_as_resolved": "0.45 eV"}}}, "warnings": ["Nothing tests how far the two crystals would react in time, or whether this interface could be grown. Other faces, endings or oxygen contents can give very different values."], "caution": "Some of these results are doubtful; see the notes after them.", "substrate": {"formula": "Pd", "space_group": "Fm-3m", "lattice_lengths_A": [3.897, 3.897, 3.897], "face": "(100)", "cells_in_the_ending": 1, "outer_planes_before_relaxing": "Pd, Pd at 1.9 Å", "bare_work_function_eV": 5.18}, "film": {"formula": "TiB", "space_group": "Pnma", "lattice_lengths_A": [6.101, 3.047, 4.554], "face": "(001)", "cells_in_the_ending": 1, "outer_planes_before_relaxing": "TiB, TiB at 1.3 Å, TiB at 2.3 Å", "on_the_relaxed_bare_face": "each element's outermost atom lies at a depth of 0.0 Å for Ti and 0.2 Å for B", "note": "The lattice lengths are the unstrained crystal's, and the bare levels the strained film's.", "bare_work_function_eV": 3.61}, "fit": "2 cells of TiB(001) on 5 of Pd(100), with [100] along [01-3], in 38.0 Å² and 78 atoms; the film is strained by +1.1% and +1.0% in the plane and −0.3% along its normal", "values": {"work_of_separation_J_per_m2": 5.06, "shortest_distance_across_A": 2.13, "contact_potential_eV": -1.57}, "standard_errors": {"work_of_separation_J_per_m2": 0.02, "contact_potential_eV": 0.12, "shortest_distance_across_A": 0.01}, "definitions": {"work_of_separation_J_per_m2": "The energy to part the interface into two relaxed slabs, with the film still strained.", "shortest_distance_across_A": "The shortest distance between an atom of the substrate and one of the film.", "contact_potential_eV": "The film's work function less the substrate's, on the bare faces that join.", "standard_errors": "Rough allowances for tied endings, a field in a slab, charge in r²SCAN's bands or a semimetal's gap on the k-mesh. They aren't statistical, and leave out the method's own error."}, "search": ["the learned potential PET-MAD, with D3's dispersion, relaxed 30 placings of 3 pairs of endings, and has a work of separation of 5.22 J/m² for this one", "TiB ends, before relaxing and in one cell of its face, in TiB, TiB at 1.3 Å, TiB at 2.3 Å"], "other_endings": ["in the same DFT with TiB ending in TiB, TiB at 1.1 Å, TiB at 2.3 Å, which ranks 0.10 J/m² behind: contact potential −1.34 eV and work of separation 5.02 J/m², with a bare work function of 3.84 eV for TiB and B–Pd nearest across (its joined cell's furthest atom, of Pd, moved 0.57 Å)", "in the same DFT with TiB ending in B, TiB at 1.0 Å, TiB at 2.2 Å, which ranks 0.80 J/m² behind: contact potential −1.30 eV and work of separation 4.52 J/m², with a bare work function of 3.88 eV for TiB and B–Pd nearest across (its joined cell's furthest atom, of Pd, moved 0.47 Å)", "another pair of endings ties with the first, in this ranking or in the potential's alone, so its values could have come first"], "bonding": "shortest distance across 2.13 Å (B–Pd, the film's atom first); contacts within 1.17 times their covalent radii and 0.7 Å of both atoms' shortest: B–Pd 21.1 per nm² at 2.13–2.44 Å, Ti–Pd 36.9 per nm² at 2.46–2.94 Å", "structure": {"cell_A": [[2.756, 5.512, 0.0], [-5.512, 2.756, 0.0], [0.0, 0.0, 38.4]], "symbols": "Pd Pd Pd Pd Pd Pd Pd Pd Pd Pd Pd Pd Pd Pd Pd Pd Pd Pd Pd Pd Pd Pd Pd Pd Pd Pd Pd Pd Pd Pd B Ti Ti B B Ti Ti B B Ti Ti B B Ti Ti B B Ti Ti B B Ti Ti B B Ti Ti B B Ti Ti B B Ti Ti B B Ti Ti B B Ti Ti B B Ti Ti B", "substrate_atoms": 30, "positions_from_the_learned_potential_A": [[-1.38, 4.13, 7.37], [-2.75, 2.76, 9.29], [-1.38, 4.13, 11.22], [-2.71, 2.78, 13.16], [-1.39, 4.37, 15.21], [-2.75, 1.9, 17.16], [-1.38, 6.89, 7.37], [-2.75, 5.51, 9.29], [-1.38, 6.89, 11.22], [-2.78, 5.53, 13.15], [-1.41, 6.97, 15.04], [-2.24, 5.83, 17.53], [-4.13, 4.13, 7.37], [-5.51, 2.76, 9.29], [-4.13, 4.13, 11.22], [-5.49, 2.76, 13.12], [-4.0, 4.13, 15.14], [-5.26, 2.94, 17.14], [1.38, 4.13, 7.37], [0.0, 2.76, 9.29], [1.38, 4.13, 11.22], [0.0, 2.77, 13.24], [1.45, 4.09, 15.25], [-0.27, 2.67, 16.66], [-1.38, 1.38, 7.37], [0.0, 5.51, 9.29], [-1.38, 1.38, 11.22], [-0.02, 5.47, 13.12], [-1.44, 1.19, 14.98], [0.59, 4.83, 17.8], [-2.73, 1.52, 30.89], [0.71, 4.95, 31.03], [-0.72, 2.09, 30.05], [-1.28, 4.42, 29.81], [0.25, 4.03, 28.95], [-0.32, 6.33, 28.78], [-1.7, 3.58, 27.68], [-1.12, 1.29, 27.55], [-2.66, 1.66, 26.64], [0.66, 4.86, 26.55], [-0.71, 2.12, 25.4], [-1.28, 4.42, 25.31], [0.26, 4.06, 24.4], [-0.31, 6.36, 24.3], [-1.68, 3.6, 23.14], [-1.11, 1.31, 23.04], [-2.66, 1.66, 22.14], [0.68, 4.9, 22.06], [-0.73, 2.08, 20.85], [-1.28, 4.42, 20.82], [0.25, 4.03, 19.99], [-0.35, 6.34, 19.7], [-1.67, 3.64, 18.66], [-1.09, 1.32, 18.45], [0.02, 0.14, 30.89], [-2.05, 6.33, 31.03], [-3.48, 3.47, 30.05], [1.47, 3.04, 29.81], [-2.51, 5.4, 28.95], [2.43, 4.96, 28.78], [1.06, 2.2, 27.68], [-3.88, 2.67, 27.55], [0.1, 0.29, 26.64], [-2.09, 6.24, 26.55], [-3.46, 3.5, 25.4], [1.48, 3.04, 25.31], [-2.49, 5.44, 24.4], [2.45, 4.98, 24.3], [1.06, 2.23, 23.14], [-3.87, 2.68, 23.05], [0.1, 0.28, 22.13], [-2.08, 6.27, 22.07], [-3.47, 3.48, 20.89], [1.48, 3.04, 20.82], [-2.5, 5.42, 19.99], [2.44, 4.93, 19.71], [1.11, 2.26, 18.66], [-3.83, 2.79, 18.76]], "relaxed_positions_A": [[-1.38, 4.13, 7.37], [-2.75, 2.76, 9.29], [-1.38, 4.13, 11.22], [-2.73, 2.77, 13.16], [-1.44, 4.34, 15.21], [-2.74, 1.95, 17.2], [-1.38, 6.89, 7.37], [-2.75, 5.51, 9.29], [-1.38, 6.89, 11.22], [-2.78, 5.53, 13.15], [-1.42, 6.94, 15.08], [-2.23, 5.86, 17.63], [-4.13, 4.13, 7.37], [-5.51, 2.76, 9.29], [-4.13, 4.13, 11.22], [-5.5, 2.75, 13.13], [-4.04, 4.13, 15.1], [-5.22, 2.97, 17.2], [1.38, 4.13, 7.37], [0.0, 2.76, 9.29], [1.38, 4.13, 11.22], [-0.01, 2.77, 13.24], [1.45, 4.09, 15.27], [-0.26, 2.69, 16.7], [-1.38, 1.38, 7.37], [0.0, 5.51, 9.29], [-1.38, 1.38, 11.22], [-0.02, 5.47, 13.14], [-1.44, 1.19, 15.01], [0.61, 4.84, 17.85], [-2.72, 1.53, 30.93], [0.72, 4.96, 31.08], [-0.71, 2.1, 30.1], [-1.27, 4.43, 29.86], [0.25, 4.04, 29.0], [-0.32, 6.34, 28.82], [-1.69, 3.59, 27.73], [-1.11, 1.3, 27.6], [-2.65, 1.67, 26.69], [0.67, 4.87, 26.59], [-0.7, 2.13, 25.45], [-1.27, 4.43, 25.35], [0.27, 4.07, 24.44], [-0.3, 6.37, 24.34], [-1.68, 3.61, 23.18], [-1.11, 1.31, 23.08], [-2.65, 1.67, 22.17], [0.69, 4.91, 22.1], [-0.72, 2.08, 20.87], [-1.28, 4.42, 20.86], [0.26, 4.04, 20.01], [-0.34, 6.35, 19.75], [-1.64, 3.66, 18.69], [-1.1, 1.32, 18.53], [0.03, 0.15, 30.93], [-2.04, 6.34, 31.08], [-3.47, 3.48, 30.1], [1.48, 3.05, 29.86], [-2.5, 5.41, 29.0], [2.44, 4.97, 28.82], [1.06, 2.21, 27.73], [-3.87, 2.68, 27.6], [0.11, 0.3, 26.69], [-2.08, 6.25, 26.59], [-3.45, 3.51, 25.45], [1.48, 3.05, 25.35], [-2.48, 5.45, 24.44], [2.45, 4.99, 24.34], [1.07, 2.24, 23.18], [-3.86, 2.69, 23.09], [0.11, 0.29, 22.17], [-2.07, 6.28, 22.11], [-3.46, 3.49, 20.92], [1.49, 3.04, 20.85], [-2.48, 5.44, 20.01], [2.45, 4.94, 19.75], [1.12, 2.27, 18.69], [-3.8, 2.82, 18.83]], "largest_force_eV_per_A": 0.014}, "notes_on_the_results": {"warnings": ["The joined cell has rearranged, moving an atom of Pd in Pd by 1.2 Å, and another search could end elsewhere."]}, "run_times": ["structure search with the learned potential PET-MAD and D3 (78 atoms): 158 s on 16 vCPUs (AMD EPYC).", "r²SCAN+rVV10 relaxation of a slab in our DFT code, 7 runs (30 to 78 atoms): 43 to 467 s each on 16 vCPUs (AMD EPYC, Intel Xeon).", "r²SCAN+rVV10 single point of a slab in our DFT code, 7 runs (30 to 78 atoms): 24 to 264 s each on 16 vCPUs (AMD EPYC, Intel Xeon)."]}